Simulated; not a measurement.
{"formula": "SrCeTi2O6", "space_group": "I-42m", "property": "Bader charges", "method": {"name": "r²SCAN+U (U = 1 eV on Ce and 1.4 eV on Ti), with Bader's analysis of the density", "program": "our DFT code", "known_error": "In our tests on over 100 crystals, our DFT code's and VASP's mean charges of an element differed by 0.01 e in the median, and by about 0.3 e at most, in perchlorates, where our DFT code's match a calculation with all the electrons."}, "notes": ["A Bader charge is not an oxidation state: in a salt it's usually smaller, and in an alloy it also counts how the atoms share the space.", "Our own script averages the atoms' charges, and gives any maximum of the density on a bond between two like atoms of a non-metal or metalloid to those atoms.", "Electrons between the atoms, as in an electride, count as an atom's unless the density has a maximum there.", "The remaining notes are on the crystal's structure and ground state.", "r²SCAN+U can choose the wrong magnetic order, or give one to a crystal that really has none."], "caution": "The crystal's structure or ground state is in some doubt; see the notes after the results.", "structure": {"cell": {"a": 5.507, "c": 7.944}, "sites": [["Sr", "2a", 0, 0, 0], ["Ce", "2b", 0, 0, 0.5], ["Ti", "4d", 0, 0.5, 0.25], ["O", "4c", 0, 0.5, 0], ["O", "8i", 0.2024, 0.2024, 0.2573]], "relaxed_in": "r²SCAN+U (U = 1 eV on Ce and 1.4 eV on Ti)", "starting_structure": "a calculated one, made by putting other elements into a structure from the Materials Project or the Crystallography Open Database and relaxing it with the learned potential PET-OMat"}, "values": {"mean_charges_e": {"Sr": 1.61, "Ce": 2.14, "Ti": 2.22, "O": -1.36}, "mean_basin_volumes_Å3": {"Sr": 15.3, "Ce": 17.3, "Ti": 7.0, "O": 12.3}}, "ground_state": {"method": "r²SCAN+U", "program": "our DFT code", "energy_above_hull_meV_per_atom": 19, "magnetic_order": "ferrimagnetic"}, "notes_on_the_results": {"notes": ["The remaining notes are on the crystal's structure and ground state.", "Another structure of this formula, one built by analogy with a form of CaPrTi₂O₆, in space group Pc, lies 14 meV per atom below the crystal.", "The Ti ions lie on a symmetry axis and, by a rough count from the net moment, may have their d level partly filled, and no run started from a Jahn–Teller distortion that alternates from ion to ion. So r²SCAN+U could have missed a gap that needs such a distortion, or an order of the orbitals or charges.", "The crystal comes out as a metal with its U, which suits insulators: a U favours moments, and an order of charges or orbitals that would open a gap can be missed."]}, "run_times": {"this_property": ["Our DFT code, r²SCAN+U single point with Bader charges (10 atoms, 9×9×9 k-mesh, spin-polarised): 2.1 min on 4 vCPUs (Intel Xeon)."]}}